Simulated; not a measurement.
{"formula": "LiYPt2Ga2", "space_group": "P-3m1", "property": "Bader charges", "method": {"name": "r²SCAN, with Bader's analysis of the density", "program": "our DFT code", "known_error": "In our tests on over 100 crystals, our DFT code's and VASP's mean charges of an element differed by 0.01 e in the median, and by about 0.3 e at most, in perchlorates, where our DFT code's match a calculation with all the electrons."}, "notes": ["A Bader charge is not an oxidation state: in a salt it's usually smaller, and in an alloy it also counts how the atoms share the space.", "Our own script averages the atoms' charges, and gives any maximum of the density on a bond between two like atoms of a non-metal or metalloid to those atoms.", "Electrons between the atoms, as in an electride, count as an atom's unless the density has a maximum there.", "The values leave out spin–orbit coupling."], "structure": {"cell": {"a": 4.334, "c": 6.446}, "sites": [["Li", "1a", 0, 0, 0], ["Y", "1b", 0, 0, 0.5], ["Pt", "2d", "1/3", "2/3", 0.222], ["Ga", "2d", "1/3", "2/3", 0.815]], "relaxed_in": "r²SCAN", "starting_structure": "a calculated one from the Alexandria database"}, "values": {"mean_charges_e": {"Li": 0.86, "Y": 1.84, "Pt": -1.67, "Ga": 0.31}, "mean_basin_volumes_Å3": {"Li": 3.3, "Y": 15.1, "Pt": 27.7, "Ga": 15.5}}, "ground_state": {"method": "r²SCAN", "program": "our DFT code", "energy_above_hull_meV_per_atom": 0, "magnetic_order": "none"}, "run_times": {"this_property": ["Our DFT code, r²SCAN single point with Bader charges (6 atoms, 972 k-points): 25 s on 4 vCPUs (Intel Xeon)."]}}